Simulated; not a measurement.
{"formula": "Ba3Ti2O7", "space_group": "Fmm2", "property": "point defect", "of": {"defect": "interstitial O"}, "method": {"name": "r²SCAN supercell at one k-point, searched from several starting structures in PBEsol, relaxed in VASP, given its energies by single points in our DFT code, corrected for its size, and set against HSE06's band edges", "program": "VASP 6.6.1 for the supercells' structures, with our DFT code for their energies, our DFT code for the band edges and the permittivity, and pydefect 0.10.1 for the correction", "known_error": "This sort of defect wasn't checked systematically, but donors' levels deeper than 0.1 eV were 0.4 eV from measured ones on average, and anion vacancies' 0.6 eV; formation energies were 0.5 eV off for Schottky and Frenkel pairs, nearly all in halides, and a like calculation of neutral oxygen vacancies was 0.8 eV off. All those tests but the oxygen vacancies' had VASP's energies for the supercells, and not our DFT code's. The cells weren't relaxed again in our DFT code, which would usually change the energies only slightly. A capture's relaxation and emission peak are more sensitive to that."}, "notes": ["Charges from +2 to −2 were calculated, in a supercell of 108 atoms whose images lie 12.1 Å apart. There, at one mean-value k-point, away from Γ, VASP relaxed 16 defect structures with PBEsol, and then, with r²SCAN, the best at each charge that the defect held. A relaxation stops, often at its first step in the second functional, once it is predicted to gain under 4 meV more in the first or 8 meV in the second, and that gain is counted. One that runs out of steps may have up to 50 meV left. The size correction (after Kumagai and Oba) uses a static permittivity of 27 to 50 by axis.", "Each charge's spin was chosen in PBEsol, at a k-point that splits degenerate levels, so a higher one may be the true one. Only its likeliest places were calculated, so a lower one may have been missed. Only the nearest neighbours are listed, so longer bonds may be left out. In such a compound of Ti, HSE06's gap may be too wide as well as too narrow, and the levels' depths err with it. The edges' error also passes into the formation energies of charged states, and of those with a shallow or localised carrier.", "The remaining notes are on the crystal's structure and ground state.", "The gap in r²SCAN is typically 20 to 30% too narrow, by our tests."], "caution": "Some of these results are doubtful; see the notes after them.", "values": {"host_band_gap_eV": 3.87, "stable_charges": [1, 0, -2], "further_charges_may_be_stable": true, "transition_levels": [{"charges": "+1/0", "above_valence_band_eV": 0.99, "below_conduction_band_eV": 2.88}, {"charges": "0/-2", "above_valence_band_eV": 2.27, "below_conduction_band_eV": 1.59}], "formation_energy_with_fermi_level_at_valence_band_top_eV": {"+1": 0.92, "0": 1.92, "-1": 4.55, "-2": 6.46}, "formation_energy_with_fermi_level_in_mid_gap_eV": 1.92, "growth_for_these_energies": {"favours_the_defect": "most", "chemical_potentials_from_elements_at_0_K_eV": {"O": -1.1}, "in_equilibrium_with": ["O₂ gas at 1000 K and 1 bar"]}, "opposite_growth": {"chemical_potentials_from_elements_at_0_K_eV": {"O": -5.41}, "in_equilibrium_with": ["solid Ba₂TiO₄ from the Materials Project", "solid Ti₂O from the Materials Project"], "adds_to_formation_energy_eV": 4.31}, "unpaired_electrons": {"+1": 1, "0": 0, "-2": 0}, "capture_of_a_carrier": {"charge_before": -1, "captures": "electron", "zero_phonon_line_eV": 1.95, "relaxation_energy_eV": null, "mean_phonon_energy_meV": null, "huang_rhys_factor": null, "classical_barrier_to_nonradiative_capture_eV": null, "emission_peak_if_radiative_eV": null, "emission_width_at_300_K_eV": null}}, "structure": {"cell": {"a": 5.697, "b": 21.234, "c": 5.714}, "sites": [["Ba", "4a", 0, 0, 0], ["Ba", "8c", 0, 0.1835, 0.0014], ["Ti", "8c", 0, 0.095, 0.4882], ["O", "4a", 0, 0, 0.5147], ["O", "8c", 0, 0.1861, 0.5142], ["O", "16e", 0.245, 0.0945, 0.2659]], "relaxed_in": "r²SCAN", "starting_structure": "a calculated one from the Materials Project"}, "ground_state": {"method": "r²SCAN", "program": "our DFT code", "energy_above_hull_meV_per_atom": 5, "magnetic_order": "none"}, "notes_on_the_results": {"notes": ["Aligned by the mean electrostatic potential, HSE06's valence-band top lies 0.72 eV below r²SCAN's, and its conduction-band bottom 0.43 eV above r²SCAN's, whose gap is 2.72 eV with the supercell's settings. Unless it is said below, a deep level stays put while those edges move, so its depth changes by that edge's shift.", "The formation energies and levels are from single points in our DFT code with r²SCAN, at the same k-point, on the structures that VASP relaxed: the perfect cell's and the defect's at charges of +2, +1, 0, −1 and −2. The elements' energies are our DFT code's too, as the chemical potentials are. The structures, the spins, the orbitals that decide which states count and the relaxation that follows a capture are VASP's. So are r²SCAN's own gap and band edges above, and the energy by which the perfect crystal traps a carrier, which therefore compares only roughly with the energies here.", "The level (0/−2) takes more than one electron at once (negative U), and there the charge −1 lies 0.36 eV higher.", "At a charge of −2, it has 4 Ba at 2.40 Å and 4 O at 2.69 to 2.73 Å. At a charge of 0, it has 1 O at 1.47 Å. At a charge of +1, with one unpaired electron and 70% of the atoms' spin on two O, it has 1 O at 1.36 Å.", "At a charge of +2 it or the atoms near it can rearrange, but the best such structure that was found seems to miss being stable by 0.20 eV (which isn't settled) where it comes nearest: it has 1 O at 1.34 Å.", "These energies put the crystal 5 meV per atom above its competing phases of other formulas, which is within the functional's error, so it is taken as level with them, which narrows the chemical potentials' range or fixes them. From its element at 0 K, whatever else that would form, it costs 1.10 eV less.", "At a charge of −1 the defect can capture an electron from the conduction-band bottom, which frees 1.95 eV. The energy that the atoms then give to phonons is too sensitive to the small forces that were left on the initial structure, so it isn't given, and nor is what follows from it. Any error in HSE06's gap passes into these energies. This capture is at the level (−1/−2), 1.92 eV above the valence-band top and 1.95 eV below the conduction-band bottom. That isn't among the levels above, since the state at a charge of −1 seems to miss being stable by 0.36 eV (which isn't settled) where it comes nearest. In that state, with one unpaired electron and 69% of the atoms' spin on one O, it has 4 Ba at 2.45 to 2.52 Å and 4 O at 2.48 to 2.78 Å. The electron is taken from its band's edge, though by this method it first traps itself in this crystal, by perhaps 0.24 eV, which would lower the zero-phonon line by as much.", "This method gives each carrier all of its band edge's move from r²SCAN to HSE06, or none of it, though a carrier may really take a part. Carriers that several atoms near the defect share are given none, which may leave the calculated state too low at a charge of +2 and +1. So the energy at a charge of +2 turns on that, and isn't settled.", "These numbers aren't settled, and are only for information. With the Fermi level at the valence-band top, the formation energy came out at 1.12 eV at a charge of +2.", "O₂ is taken as no richer than at 1000 K and 1 bar, and all else is at 0 K. With the Fermi level less than 0.64 eV below the conduction-band bottom its energy is below zero, so it would form until it had pushed the Fermi level back."]}, "run_times": {"this_property": ["Our DFT code, r²SCAN single point, 7 runs: from 15 s (12 atoms, 64 k-points) to 4.4 min (109 atoms, 1 k-point, spin-polarised, charged cell) on 4 vCPUs (Intel Xeon), summing to 19 min.", "Our DFT code, HSE06 single point with band energies (12 atoms, 64 k-points, bands at 2 k-points): 19 min on 16 vCPUs (AMD EPYC).", "Our DFT code, r²SCAN single point with band energies (12 atoms, 135 k-points, bands at 4 k-points): 16 s on 4 vCPUs (AMD EPYC).", "Our DFT code, r²SCAN DFPT Γ-point phonons, permittivity and Born charges with their ground state (12 atoms, 96 k-points, further k-points of its own for the field's response): 36 s on 16 vCPUs (AMD EPYC).", "pydefect, finite-size charge corrections, 19 runs: 2 to 4 s each on 4 vCPUs, summing to 50 s.", "Its runs, timed or not, include those on the perfect crystal, and any on an element, but not those behind its hull of competing phases."]}}